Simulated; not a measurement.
{"formula": "BaSe3", "space_group": "P-42_1m", "property": "point defect", "of": {"defect": "Se vacancy", "site": ["Se", "4e", 0.1917, 0.6917, 0.4848]}, "method": {"name": "DD-RSH-CAM supercell at one k-point, with the atoms held where r²SCAN+rVV10 left them after a search in PBEsol, and corrected for its size", "program": "VASP 6.6.1, with our DFT code for the band gap and the permittivities, and pydefect 0.10.1 for the correction", "known_error": "Seven anion vacancies' levels were 0.2 eV from measured ones on average."}, "notes": ["The remaining notes are on the crystal's structure and ground state.", "The gap in r²SCAN+rVV10 is typically 20 to 30% too narrow, by our tests."], "caution": "Some of these results are doubtful; see the notes after them.", "structure": {"cell": {"a": 7.297, "c": 4.233}, "sites": [["Ba", "2a", 0, 0, 0], ["Se", "2c", 0, 0.5, 0.1713], ["Se", "4e", 0.1917, 0.6917, 0.4848]], "relaxed_in": "r²SCAN+rVV10", "starting_structure": "a measured one from the Crystallography Open Database"}, "values": {"host_band_gap_eV": 2.15, "stable_charges": [1, 0], "further_charges_may_be_stable": true, "transition_levels": [{"charges": "+1/0", "above_valence_band_eV": 0.4, "below_conduction_band_eV": 1.75}]}, "ground_state": {"method": "r²SCAN+rVV10", "program": "our DFT code", "energy_above_hull_meV_per_atom": 0, "magnetic_order": "none"}, "notes_on_the_results": {"notes": ["Charges from +2 to −2 were calculated, in a supercell of 48 atoms whose images lie 10.3 Å apart. There, at one mean-value k-point, away from Γ, VASP relaxed eight defect structures with PBEsol, and then, with r²SCAN+rVV10, the best at each charge that the defect held. A relaxation stops, often at its first step in the second functional, once it is predicted to gain under 4 meV more in the first or 8 meV in the second, and that gain is counted. One that runs out of steps may have up to 50 meV left. The size correction (after Kumagai and Oba) uses a static permittivity of 12.3 to 13.9 by axis. Of two sites it is on the one that is lowest at a charge of 0, by 0.12 eV in PBEsol. Its other charges were started only there, and on another site its levels may differ.", "VASP then ran DD-RSH-CAM on three of the defect's structures and on the perfect cell, with the atoms held. Those are the states that were stable in r²SCAN or might become so, and the hybrid hasn't tested any other charge. The valence-band top is the perfect cell's highest level, moved by r²SCAN's step from its k-point to the true top, and the gap of 2.1 eV is DD-RSH-CAM's by our DFT code. DD-RSH-CAM's share of exact exchange falls from 100% at short range to 14% at long range, which is the inverse of the crystal's electronic permittivity, and is half way between at 0.4 Å.", "As the Fermi level rises through the gap, the defect's charge seems to go from +1 to 0. (+1/0) lies 0.40 eV above the valence-band top and 1.75 eV below the conduction-band bottom. No negative state was found to be stable in the gap.", "Counting from the valence-band top, the study from r²SCAN+rVV10's energies, in HSE06's gap of 1.9 eV, has (+1/0) at 0.29 eV. That puts (+1/0) 1.63 eV below HSE06's conduction-band bottom. Not all of that study's levels are settled.", "At a charge of 0, its nearest Se (at first 2.38 Å away) moves about 0.15 Å inwards. At a charge of +1, with one unpaired electron and 72% of the atoms' spin on two Se, its nearest Se (at first 2.38 Å away) moves about 0.1 Å inwards.", "At a charge of +1, DD-RSH-CAM leaves a force of 0.7 eV/Å, net of any in the perfect cell, on an atom, so that state might gain up to some tenths of an eV by relaxing.", "The study in r²SCAN has these doubts, which the hybrid hasn't tested. A separate search, for the crystal's doping limits, found this defect lower, with a formation energy at the valence-band top of 2.37 eV at a charge of −1 and 3.83 eV at −2, though perhaps on another site. So a stable charge or a level may be missing or wrong here.", "The remaining notes are on the crystal's structure and ground state.", "Learned potentials relaxed some other structures of this formula and put them higher, and DFT didn't calculate them, so one may still be lower."]}, "run_times": {"this_property": ["Our DFT code, r²SCAN DFPT permittivity and Born charges with their ground state (8 atoms, 90 k-points, further k-points of its own for the field's response): 27 s on 16 vCPUs (AMD EPYC).", "Our DFT code, RPA@r²SCAN dielectric matrix at one q-point with its ground state (8 atoms, 2 k-points, 940 empty bands, 150 eV screening cutoff): 14 s on 16 vCPUs (AMD EPYC).", "Our DFT code, DD-RSH-CAM single point (8 atoms, 64 k-points): 48 s on 16 vCPUs (AMD EPYC).", "Our DFT code, DD-RSH-CAM's screened stand-in single point with band energies (8 atoms, 64 k-points, bands at 1 k-point): 67 s on 16 vCPUs (AMD EPYC).", "Our DFT code, r²SCAN single point, 2 runs (8 atoms): 6 s (48 k-points) and 14 s (160 k-points) on 4 vCPUs (Intel Xeon 6975P-C).", "Our DFT code, r²SCAN single point with band energies, 5 runs (8 atoms): from 6 s (48 k-points, bands at 6 k-points) to 34 s (48 k-points, bands at 47 k-points) on 4 vCPUs, summing to 68 s.", "Our DFT code, HSE06 single point with band energies (8 atoms, 64 k-points, bands at 1 k-point): 53 s on 16 vCPUs (AMD EPYC).", "Our DFT code, r²SCAN DFPT Γ-point phonons, permittivity and Born charges with their ground state (8 atoms, 90 k-points, further k-points of its own for the field's response): 52 s on 16 vCPUs (AMD EPYC).", "pydefect, finite-size charge corrections, 10 runs: 2 to 3 s each on 4 vCPUs (AMD EPYC), summing to 27 s.", "Its runs, timed or not, include those on the perfect crystal, and the semilocal search for the defect's structures."]}}